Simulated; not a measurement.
{"formula": "Sc4IrSb", "space_group": "P2_1/m", "property": "plasma frequency and Fermi velocity", "method": {"name": "r²SCAN", "program": "The DFT code and BoltzTraP2 26.3.1", "known_error": "In our tests on 28 metals, its plasma frequencies missed the measured ones by 13% in the median and were mostly too high, most of all in the magnets Fe and FeSn, at 1.7 and 2.6 times the measured."}, "notes": ["BoltzTraP2 interpolated the bands from 4665 irreducible k-points. The sums over the Fermi surface are at 300 K, without spin–orbit coupling. The plasma frequency is Drude's, unscreened. All electrons are taken to have one mean free path λ, which isn't calculated. Correlations that make electrons heavier are left out.", "These are the figures of the magnetic order that is given, and can change much with that order."], "caution": "The crystal's structure or ground state is in some doubt; see the notes after the results.", "values": {"plasma_frequency_eV": 2.01, "rms_fermi_velocity_1e5_m_per_s": 2.06, "resistivity_times_mean_free_path_1e-16_ohm_m2": 26.8, "lowest_plasma_frequency_eV": 1.55, "highest_plasma_frequency_eV": 2.37, "resistivity_times_mean_free_path_along_best_axis_1e-16_ohm_m2": 18.9, "resistivity_times_mean_free_path_along_worst_axis_1e-16_ohm_m2": 43.2, "spin_polarisation_of_current_percent": 21}, "structure": {"cell": {"a": 5.319, "b": 6.056, "c": 8.066, "beta": 99.36}, "sites": [["Sc", "2e", 0.1438, 0.25, 0.0524], ["Sc", "2e", 0.7898, 0.25, 0.657], ["Sc", "4f", 0.3204, 0.5091, 0.7469], ["Ir", "2e", 0.6389, 0.25, 0.9626], ["Sb", "2e", 0.2271, 0.25, 0.4233]], "relaxed_in": "r²SCAN", "starting_structure": "a calculated one from the Alexandria database"}, "ground_state": {"method": "r²SCAN", "program": "dft", "energy_above_hull_meV_per_atom": 98, "magnetic_order": "ferromagnetic", "kind_of_order_is_decided_in_this_method": false}, "notes_on_the_results": {"notes": ["The plasma frequency is 2.37 eV along b, 2.01 at 3° from a and 1.55 at 3° from the normal to the ab plane, with a root mean square of 2.01.", "The resistivity times λ is 18.9 × 10⁻¹⁶ Ω m² along b, 28.0 at 2° from a and 43.2 at 2° from the normal to the ab plane, with a harmonic mean of 26.8.", "The mean plasma frequency is 1.56 eV for the majority spin and 1.26 eV for the minority spin, which add in squares. In these sums the two spins have 0.47 and 0.30 states per eV and atom, with root-mean-square velocities of 2.06 and 2.07 × 10⁵ m/s. With one relaxation time, the current's spin polarisation is 21%, in favour of the majority spin.", "The remaining notes are on the crystal's structure and ground state.", "The magnetic order is undecided, since the lowest states are too close to rank with confidence. DFT often gives a metal weak moments that the real one lacks, so this one's may not be real."]}, "run_times": {"this_property": ["r²SCAN single point with band energies, 17 runs (12 atoms, 360 k-points, spin-polarised): from 84 s to 3.8 min (both of those: bands at 320 k-points) on 16 vCPUs, summing to 38 min.", "BoltzTraP2, band interpolation and Boltzmann transport, 4 runs (12 atoms): from 4 s (15 bands, 90 irreducible k-points) to 14 s (16 bands, 1,697 irreducible k-points) on 4 vCPUs (Intel Xeon), summing to 28 s.", "BoltzTraP2, band interpolation and Boltzmann transport (12 atoms, 16 bands, 4,665 irreducible k-points): 68 s on 32 vCPUs (AMD EPYC).", "Together these used 11 vCPU-hours."]}}